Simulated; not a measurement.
{"material": "amorphous SiO₂/largely crystalline HfO₂ with an oxide layer of 75% Sn and 25% La", "family": "dipole layers between amorphous silica and largely crystalline hafnia", "design": {"dopant": "Sn", "codopant": "La", "share": 25}, "added_cations_1e14_per_cm2": {"La": 1.81, "Sn": 5.44}, "method": "Learned potentials made this structure. NEP89 quenched the two films, and PET-MAD relaxed them, and then, with every mass set to 25 u, melted the middle of the stack at 5000 K, held it at 3200 K for 4.5 ps, cooled it to 1400 K in 9 ps and then to 100 K, and relaxed it. r²SCAN at 500 eV (PAW, Γ point, dipole correction) then relaxed it for up to 12 steps, towards 0.12 eV/Å. Atoms tagged 0 stayed where the potentials put them, and those tagged 2 moved as one body. The undoped stacks' and crystalline oxides' values were calculated beforehand in the DFT code, with the same PAW files. A threshold shift is the vacuum step of a blank, which is the same stack with a layer of HfO₂, less this stack's.", "check_against_measurements": "This method missed its check: for six elements, differences between mean shifts were 0.32 V off, where 0.25 was allowed and predicting no change gives 0.44. That supports a large change's direction, and not its size. The other quantities are unchecked. No measured shift was compared for Sn.", "limits": "There is no silicon channel, gate metal or fixed charge, and the layer was put at the interface by hand. The potentials have no explicit long-range electrostatics. PET-MAD's energies favour large dipoles more than r²SCAN's do, so it probably exaggerates differences between layers. The slab's free faces can set its gap. The melt's height is fixed by an assumed volume for each oxide, which the added thickness mostly repeats.", "note": "This is one small glass. Its step scatters from glass to glass by 0.6 to 1.2 V, depending on the layer, so only the mean of many is a prediction. A state's shares are as the DFT code divides it among the atoms, and another division would give other shares.", "zero_of_the_shifts": "The blank only adds HfO₂ to HfO₂, which should shift nothing, yet its vacuum step lies 0.26 ± 0.05 V from that of the stack with no layer, for an unknown cause. So the zero of these shifts is unsure by about that much, and those from the blank were mostly more negative than the measured ones. This layer's mean shift is negative from the blank and positive from the stack with no layer, so the calculation doesn't show which way it moves a threshold.", "threshold_shift_of_all_cells_V": {"mean": -0.218, "standard_error": 0.074, "cells": 124, "mean_from_the_stack_with_no_layer": 0.048}, "r2SCAN": {"vacuum_step_hafnia_less_silica_eV": -0.698, "slab_gap_eV": 3.137, "highest_filled_state_shares": {"Si": 0.0, "O": 0.95, "Hf": 0.05, "Sn": 0.0, "La": 0.0}, "lowest_empty_state_shares": {"Si": 0.07, "O": 0.57, "Hf": 0.02, "Sn": 0.33, "La": 0.01}, "threshold_shift_V": -1.219, "largest_force_left_eV_per_angstrom": 0.259, "dopants": {"La": {"effective_coordination_number": 5.06, "oxygen_bond_angstrom": 2.409, "share_of_its_oxygens_on_Si": 0.08, "share_of_its_oxygens_on_Hf": 1.0}, "Sn": {"effective_coordination_number": 4.58, "oxygen_bond_angstrom": 1.996, "share_of_its_oxygens_on_Si": 0.33, "share_of_its_oxygens_on_Hf": 0.67}}, "Si_O_Si_bridges": 41, "oxygens_on_one_Si": 14, "O_O_bonds": 0}, "structure_from_the_learned_potentials": {"cell_angstrom": [10.5, 10.5, 29.0], "elements": "Si Si O O Si O Si O O O O O Si O O O Si O O O O Si O O Si O O O O O Si O O O O O O Si O O Si O O O Si O O O O O O Si O Si O O O Si O Si Si O Si Si Si Si Si O Si O Si O O O O Hf O Hf O O Hf O O Hf Hf Hf O Hf Hf O Hf O O O O O O O O Hf Hf O O O Hf Hf O Hf O O O O O Hf O O Hf Hf O O O Hf O O O O O Hf O O O Hf Hf O O O O Hf Hf Hf O O O O O O Sn Sn O La O Sn O Sn La O O O O Sn O O O O Sn O O", "tags": "11101100101010010100111100111001100011101110011100100000011110100000011022212222111112112111122221212221221222112112221111211121112221221121212111111111111111111111111", "positions_angstrom": [[10.123, 8.822, 13.102], [8.3, 7.498, 11.136], [8.704, 8.221, 12.512], [8.092, 8.083, 7.6], [0.352, 3.179, 8.825], [5.269, 8.369, 12.813], [3.524, 4.917, 7.626], [3.116, 3.634, 6.682], [2.484, 7.901, 9.465], [4.098, 6.416, 5.134], [3.978, 3.276, 11.548], [0.769, 2.7, 5.705], [1.799, 10.226, 11.853], [2.774, 8.664, 6.104], [2.64, 6.227, 7.267], [7.566, 1.208, 9.569], [5.498, 5.743, 5.766], [0.578, 4.766, 9.081], [1.29, 6.825, 5.178], [4.812, 10.078, 5.698], [6.611, 10.328, 11.79], [5.31, 3.17, 10.617], [1.424, 5.888, 11.673], [2.315, 10.422, 10.344], [6.309, 0.128, 5.892], [5.06, 5.32, 7.273], [3.154, 6.974, 13.84], [6.344, 2.373, 11.618], [3.36, 4.804, 9.223], [6.863, 2.955, 7.335], [2.055, 2.389, 6.661], [5.262, 2.251, 9.237], [4.625, 9.215, 10.322], [10.346, 6.828, 7.519], [1.585, 2.335, 8.219], [8.13, 5.674, 8.613], [10.111, 3.276, 12.705], [7.287, 1.155, 11.17], [9.733, 10.154, 13.959], [6.619, 6.899, 5.71], [9.531, 2.795, 11.283], [0.139, 2.373, 10.21], [6.869, 8.058, 10.644], [3.594, 10.123, 8.133], [2.75, 7.057, 5.873], [8.06, 5.924, 11.312], [6.09, 4.551, 10.158], [9.38, 7.655, 9.903], [6.418, 1.572, 5.133], [9.166, 7.465, 5.278], [8.777, 1.392, 11.809], [3.431, 10.082, 6.527], [10.021, 4.987, 5.768], [7.791, 7.989, 5.993], [2.642, 0.963, 6.163], [6.151, 4.342, 5.159], [6.517, 0.387, 7.477], [5.783, 8.982, 11.38], [0.442, 9.345, 11.799], [3.22, 9.354, 9.524], [6.613, 4.095, 15.111], [9.66, 3.036, 7.688], [7.649, 4.977, 10.056], [9.029, 7.041, 8.44], [10.364, 6.546, 5.908], [6.956, 3.012, 5.702], [6.589, 1.735, 8.363], [8.534, 3.008, 5.306], [9.867, 3.431, 6.113], [2.354, 4.159, 14.211], [3.788, 8.417, 13.598], [7.341, 9.453, 5.44], [6.095, 7.436, 23.861], [8.487, 9.185, 21.854], [3.287, 0.436, 23.808], [3.592, 0.218, 16.219], [5.766, 2.186, 22.05], [9.904, 0.432, 22.339], [6.094, 0.436, 23.861], [3.238, 9.187, 21.851], [2.869, 5.75, 19.492], [1.751, 9.538, 16.921], [2.343, 1.603, 17.473], [3.196, 2.258, 19.664], [5.764, 4.1, 18.567], [7.239, 9.185, 23.438], [4.41, 7.509, 20.142], [5.894, 0.442, 18.583], [4.653, 7.436, 22.334], [10.125, 9.347, 18.436], [8.608, 5.456, 19.649], [9.321, 7.364, 20.104], [7.326, 0.534, 20.004], [5.766, 5.685, 22.049], [3.237, 2.187, 21.852], [0.845, 0.433, 23.864], [3.237, 5.689, 21.852], [2.02, 0.4, 19.776], [8.535, 3.937, 23.813], [8.566, 2.199, 19.747], [1.991, 5.683, 23.439], [6.094, 3.937, 23.863], [0.516, 9.184, 22.051], [6.863, 6.055, 18.806], [7.24, 5.685, 23.439], [1.99, 2.184, 23.439], [9.774, 0.507, 20.263], [7.24, 2.185, 23.439], [0.845, 3.934, 23.867], [3.286, 3.936, 23.807], [6.882, 8.97, 18.722], [4.273, 9.376, 18.082], [8.487, 2.187, 21.855], [8.505, 1.802, 16.464], [10.376, 2.093, 15.516], [3.287, 7.436, 23.81], [9.903, 7.434, 22.339], [4.654, 3.937, 22.335], [8.248, 10.458, 16.319], [4.371, 4.012, 20.214], [4.534, 0.383, 20.209], [5.579, 7.47, 18.201], [0.515, 5.684, 22.052], [9.958, 1.975, 18.064], [1.884, 7.76, 19.443], [9.769, 3.886, 20.251], [0.514, 2.184, 22.054], [1.482, 5.927, 13.626], [6.061, 4.192, 16.621], [4.757, 2.246, 18.436], [0.847, 7.434, 23.864], [1.992, 9.182, 23.438], [9.903, 3.933, 22.34], [7.26, 3.846, 19.903], [8.536, 7.436, 23.814], [8.536, 0.434, 23.812], [9.579, 7.559, 16.649], [0.807, 7.86, 17.61], [4.654, 0.437, 22.336], [8.585, 9.321, 19.774], [5.765, 9.187, 22.048], [9.256, 4.816, 17.711], [8.487, 5.688, 21.854], [2.055, 3.841, 19.19], [0.361, 7.644, 13.88], [8.53, 3.668, 10.39], [1.924, 6.032, 9.822], [3.23, 9.224, 19.817], [5.457, 4.07, 13.995], [6.755, 9.249, 15.171], [3.596, 1.535, 14.743], [9.045, 5.827, 16.002], [6.105, 7.59, 16.356], [3.838, 3.084, 13.548], [1.168, 3.798, 16.885], [1.543, 1.12, 12.64], [2.897, 9.366, 12.658], [7.555, 5.433, 14.83], [0.222, 5.219, 15.168], [10.405, 1.523, 13.663], [7.294, 2.091, 18.054], [4.336, 5.702, 18.195], [1.607, 5.998, 17.742], [5.548, 0.373, 16.521], [0.78, 0.462, 18.21], [7.566, 2.768, 15.014], [4.094, 9.192, 14.979]]}, "structure_after_r2SCAN": {"cell_angstrom": [10.5, 10.5, 29.0], "elements": "Si Si O O Si O Si O O O O O Si O O O Si O O O O Si O O Si O O O O O Si O O O O O O Si O O Si O O O Si O O O O O O Si O Si O O O Si O Si Si O Si Si Si Si Si O Si O Si O O O O Hf O Hf O O Hf O O Hf Hf Hf O Hf Hf O Hf O O O O O O O O Hf Hf O O O Hf Hf O Hf O O O O O Hf O O Hf Hf O O O Hf O O O O O Hf O O O Hf Hf O O O O Hf Hf Hf O O O O O O Sn Sn O La O Sn O Sn La O O O O Sn O O O O Sn O O", "tags": "11101100101010010100111100111001100011101110011100100000011110100000011022212222111112112111122221212221221222112112221111211121112221221121212111111111111111111111111", "positions_angstrom": [[10.199, 8.94, 13.111], [8.374, 7.587, 11.11], [8.803, 8.408, 12.42], [8.092, 8.083, 7.6], [0.348, 3.167, 8.834], [5.406, 8.363, 12.754], [3.524, 4.917, 7.626], [3.116, 3.634, 6.682], [2.514, 7.894, 9.42], [4.098, 6.416, 5.134], [4.079, 3.522, 11.558], [0.769, 2.7, 5.705], [1.993, 10.314, 11.862], [2.774, 8.664, 6.104], [2.64, 6.227, 7.267], [7.577, 1.24, 9.559], [5.498, 5.743, 5.766], [0.584, 4.745, 9.172], [1.29, 6.825, 5.178], [4.812, 10.078, 5.698], [6.591, 10.398, 11.773], [5.329, 3.262, 10.566], [1.641, 6.105, 11.716], [2.409, 10.423, 10.322], [6.309, 0.128, 5.892], [5.06, 5.32, 7.273], [3.28, 7.418, 14.132], [6.318, 2.423, 11.583], [3.366, 4.794, 9.216], [6.863, 2.955, 7.335], [2.055, 2.389, 6.661], [5.266, 2.291, 9.222], [4.68, 9.171, 10.271], [10.346, 6.828, 7.519], [1.585, 2.335, 8.219], [8.13, 5.674, 8.613], [10.246, 3.309, 12.636], [7.281, 1.216, 11.153], [9.786, 10.317, 13.926], [6.619, 6.899, 5.71], [9.541, 2.802, 11.288], [0.063, 2.297, 10.161], [6.981, 8.177, 10.558], [3.594, 10.123, 8.133], [2.75, 7.057, 5.873], [8.071, 6.024, 11.316], [6.127, 4.618, 10.108], [9.462, 7.654, 9.879], [6.418, 1.572, 5.133], [9.166, 7.465, 5.278], [8.731, 1.458, 11.841], [3.431, 10.082, 6.527], [10.021, 4.987, 5.768], [7.791, 7.989, 5.993], [2.642, 0.963, 6.163], [6.151, 4.342, 5.159], [6.517, 0.387, 7.477], [5.847, 9.008, 11.329], [0.665, 9.387, 11.9], [3.264, 9.328, 9.507], [7.208, 4.548, 14.915], [9.66, 3.036, 7.688], [7.681, 5.035, 10.082], [9.029, 7.041, 8.44], [10.364, 6.546, 5.908], [6.956, 3.012, 5.702], [6.589, 1.735, 8.363], [8.534, 3.008, 5.306], [9.867, 3.431, 6.113], [2.905, 4.613, 14.273], [4.077, 8.715, 13.682], [7.341, 9.453, 5.44], [7.041, 8.079, 23.647], [9.433, 9.828, 21.64], [4.233, 1.078, 23.594], [4.055, 0.668, 16.156], [6.712, 2.829, 21.836], [10.85, 1.075, 22.125], [7.04, 1.079, 23.647], [4.184, 9.83, 21.638], [3.723, 6.332, 19.387], [2.424, 10.028, 17.109], [3.015, 2.161, 17.424], [4.048, 2.816, 19.493], [6.606, 4.684, 18.385], [8.185, 9.828, 23.224], [5.321, 8.123, 19.94], [6.72, 1.064, 18.206], [5.599, 8.079, 22.12], [10.631, 10.093, 18.121], [9.435, 6.076, 19.416], [10.346, 7.996, 19.712], [8.187, 1.212, 19.676], [6.712, 6.328, 21.835], [4.183, 2.83, 21.638], [1.791, 1.075, 23.65], [4.183, 6.332, 21.638], [2.88, 0.97, 19.715], [9.481, 4.58, 23.599], [9.363, 2.911, 19.566], [2.936, 6.326, 23.225], [7.04, 4.58, 23.649], [1.461, 9.827, 21.837], [7.69, 6.647, 18.524], [8.186, 6.328, 23.225], [2.936, 2.826, 23.225], [10.669, 1.163, 20.048], [8.185, 2.828, 23.226], [1.791, 4.577, 23.653], [4.232, 4.578, 23.593], [7.568, 9.518, 18.695], [5.065, 9.959, 17.839], [9.433, 2.83, 21.641], [9.168, 2.384, 16.401], [10.99, 2.198, 15.44], [4.233, 8.079, 23.596], [10.849, 8.076, 22.125], [5.6, 4.58, 22.121], [8.425, 11.148, 16.595], [5.265, 4.648, 20.004], [5.434, 0.967, 19.975], [6.372, 8.039, 17.972], [1.461, 6.327, 21.838], [10.685, 2.598, 17.919], [2.756, 8.328, 19.478], [10.646, 4.554, 20.014], [1.46, 2.827, 21.84], [1.804, 6.196, 13.67], [6.645, 4.775, 16.396], [5.552, 2.84, 18.237], [1.793, 8.076, 23.65], [2.938, 9.825, 23.224], [10.849, 4.576, 22.126], [8.095, 4.545, 19.813], [9.482, 8.079, 23.6], [9.482, 1.077, 23.598], [10.314, 7.908, 16.722], [1.342, 8.364, 17.897], [5.6, 1.08, 22.122], [9.282, 9.992, 19.574], [6.711, 9.829, 21.834], [9.828, 5.248, 17.505], [9.433, 6.331, 21.64], [2.914, 4.414, 19.124], [0.298, 7.717, 13.934], [8.544, 3.735, 10.458], [1.954, 6.034, 9.834], [4.119, 9.82, 19.622], [6.03, 4.348, 13.815], [7.199, 10.016, 14.9], [3.896, 1.86, 14.559], [9.564, 6.383, 15.833], [7.02, 8.303, 16.139], [4.297, 3.464, 13.55], [1.76, 4.369, 16.96], [1.723, 1.249, 12.529], [3.167, 9.607, 12.696], [8.162, 5.858, 14.578], [0.633, 5.404, 15.116], [10.693, 1.645, 13.635], [8.002, 2.94, 17.918], [5.108, 6.334, 17.997], [2.223, 6.535, 17.824], [5.98, 1.075, 16.223], [1.482, 1.05, 18.281], [8.186, 3.216, 14.91], [4.6, 9.624, 14.903]]}, "run_times": ["melt and quench of 2 cells with the learned potential PET-MAD, 64 runs (167 atoms): 2,199 to 6,487 s each on 4 vCPUs (AMD EPYC, Intel Xeon).", "r²SCAN relaxation, 127 runs (167 atoms): 126 to 1,233 s each on 16 vCPUs (AMD EPYC, Intel Xeon).", "HSE06 single point, 4 runs (167 atoms): 661 to 1,401 s each on 16 vCPUs (AMD EPYC, Intel Xeon)."]}